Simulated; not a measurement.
{"formula": "Cs2VO(P2O7)", "space_group": "Pnma", "property": "electronic permittivity and Born charges", "method": {"name": "HSE06 perturbation theory, with the ions held, on the structure from r²SCAN+U (U = 1 eV on V), in its magnetic order", "program": "dft", "known_error": "In our tests of HSE06 on 15 magnetic insulators, beside four in which it gave no value or didn't finish, the electronic permittivity was typically 6% from the measured one, and no crystal's mean error was much over 10%, except in two compounds of Eu, whose values were 20 and 51% too high."}, "notes": ["The indices and the reflectance, at normal incidence, hold well below the gap and above the vibrations, and the polarisability is by Clausius and Mossotti's relation. A single permittivity is a mean over directions, and the single index and the reflectance follow from the mean electronic permittivity. The principal indices are listed lowest first, and the birefringence is their spread.", "Tensors have x along a and y in the plane of a and b, and a Born tensor is that of the atom at its site's listed position, with a row for each direction of the field. An element's sites are numbered in the structure's order.", "The structure's stability wasn't tested in HSE06.", "The remaining notes are on the crystal's structure and ground state.", "r²SCAN+U can choose the wrong magnetic order, or give one to a crystal that really has none.", "A U can give moments to a compound with one d electron that really has none, as it does the metal SrVO₃, and VO₂, whose ions really pair."], "caution": "The crystal's structure or ground state is in some doubt; see the notes after the results.", "structure": {"cell": {"a": 13.402, "b": 7.264, "c": 9.542}, "sites": [["Cs", "4c", 0.0946, 0.25, 0.1277], ["Cs", "4c", 0.3997, 0.25, 0.914], ["V", "4c", 0.2879, 0.25, 0.4805], ["P", "8d", 0.1592, 0.0468, 0.7284], ["O", "4c", 0.1636, 0.25, 0.7996], ["O", "4c", 0.3994, 0.25, 0.5396], ["O", "8d", 0.0538, 0.5127, 0.711], ["O", "8d", 0.2154, 0.0631, 0.5882], ["O", "8d", 0.2233, 0.566, 0.8292]], "relaxed_in": "r²SCAN+U (U = 1 eV on V)", "starting_structure": "a measured one from the Crystallography Open Database"}, "values": {"electronic_permittivity": 2.51, "refractive_index": 1.58, "principal_refractive_indices": [1.58, 1.582, 1.592], "birefringence": 0.013, "reflectance_below_the_gap": 0.051, "electronic_polarisability_Å3_per_formula_unit": 18.6, "electronic_permittivity_tensor": [[2.5, 0, 0], [0, 2.5, 0], [0, 0, 2.54]], "born_charges_e": [{"site": "Cs1", "mean": 1.37, "tensor": [[1.62, 0, -0.09], [0, 1.27, 0], [-0.06, 0, 1.21]]}, {"site": "Cs2", "mean": 1.33, "tensor": [[1.4, 0, -0.17], [0, 1.3, 0], [-0.12, 0, 1.29]]}, {"site": "V", "mean": 3.4, "tensor": [[2.89, 0, -0.4], [0, 3.48, 0], [-0.54, 0, 3.83]]}, {"site": "P", "mean": 3.63, "tensor": [[3.32, 0.07, -0.3], [-0.08, 3.81, -0.49], [0.25, -0.48, 3.77]]}, {"site": "O1", "mean": -1.81, "tensor": [[-0.95, 0, 0.11], [0, -3.14, 0], [-0.03, 0, -1.35]]}, {"site": "O2", "mean": -1.24, "tensor": [[-2.08, 0, -0.4], [0, -0.73, 0], [-0.23, 0, -0.92]]}, {"site": "O3", "mean": -1.52, "tensor": [[-2.03, 0.17, -0.04], [0.29, -1.32, -0.1], [-0.13, -0.1, -1.22]]}, {"site": "O4", "mean": -1.8, "tensor": [[-1.53, -0.48, 0.91], [-0.46, -1.54, 0.55], [0.89, 0.59, -2.32]]}, {"site": "O5", "mean": -1.83, "tensor": [[-1.2, -0.18, -0.23], [-0.47, -2.04, -1.2], [-0.51, -1.11, -2.26]]}]}, "ground_state": {"method": "r²SCAN+U", "program": "dft", "energy_above_hull_meV_per_atom": 0, "magnetic_order": "ferromagnetic", "kind_of_order_is_decided_in_this_method": false}, "notes_on_the_results": {"notes": ["The remaining notes are on the crystal's structure and ground state.", "The magnetic order is undecided, since the lowest states are too close to rank with confidence."]}, "run_times": {"this_property": ["HSE06 single point (52 atoms, 8 k-points, spin-polarised): 33 min on 16 vCPUs (Intel Xeon).", "HSE06 DFPT permittivity and Born charges with their ground state (52 atoms, 8 k-points, further k-points of its own for the field's response, spin-polarised): 27 min on 32 vCPUs (Intel Xeon).", "Together these used 23 vCPU-hours."]}}